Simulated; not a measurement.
{"formula": "YCd4O(BO3)3", "space_group": "Cm", "property": "surface energy and band edges", "of": {"face": "(2 0 -1)", "terminations": ["O, with 2 O at 0.23 Å beneath it as cut", "2 O, with 2 O at 0.14 Å and OB2 at 0.49 Å beneath it as cut"]}, "method": {"name": "r²SCAN on a slab", "program": "dft"}, "notes": ["The cut breaks 10.6 Cd–O (2.32 to 2.34 Å) and 2.6 Y–O (2.22 to 2.28 Å) bonds per nm², for the two new faces together.", "The slab's two sides differ, so its energy and stress are their means, and any pair of numbers is in the order of the terminations.", "The slab is bare and stoichiometric. A learned potential (PET-OMat) chose its cut.", "The remaining notes are on the crystal's structure and ground state.", "The gap in r²SCAN is typically 20 to 30% too narrow, by our tests."], "caution": "Some of these results are doubtful; see the notes after them.", "values": {"mean_surface_energy_J_per_m2": null, "ionisation_energy_eV": null, "electron_affinity_eV": null}, "structure": {"cell": {"a": 7.924, "b": 15.726, "c": 3.491, "beta": 99.99}, "sites": [["Y", "2a", 0.0006, 0, -0.0041], ["Cd", "4b", 0.1401, 0.3882, 0.3351], ["Cd", "4b", 0.2615, 0.184, 0.6337], ["B", "2a", 0.3693, 0, 0.7062], ["B", "4b", 0.4513, 0.3039, 0.0868], ["O", "2a", 0.195, 0, 0.5832], ["O", "2a", 0.8236, 0, 0.4231], ["O", "4b", 0.0879, 0.1417, 0.0681], ["O", "4b", 0.2901, 0.324, 0.8919], ["O", "4b", 0.4556, 0.0763, 0.7671], ["O", "4b", 0.476, 0.2323, 0.3129]], "relaxed_in": "r²SCAN", "starting_structure": "a measured one from the Crystallography Open Database", "slab": {"atoms": 108, "thickness_A": 17.0, "surface_cell": {"a": 9.21, "b": 9.21, "gamma": 62.9}}}, "ground_state": {"method": "r²SCAN", "program": "dft", "energy_above_hull_meV_per_atom": 5, "magnetic_order": "none"}, "notes_on_the_results": {"notes": ["As cut, the slab has an electric field inside, from a polar cut or from charge that passes between its sides, and it wasn't relaxed. Another termination of this face needn't have one. Such a field tilts a slab's levels, and makes its energy depend on its thickness. So its figures are unreliable, and none is given as a value."], "on_the_method": {"known_error": "None applies, since it gives no value."}}, "run_times": {"this_property": ["The learned potential PET-OMat, first guess at the structure, which DFT may not use (18 atoms): 16 s on 4 vCPUs (AMD EPYC).", "The learned potential PET-OMat, screening and relaxations of candidate slabs, 5 runs (at most 128 atoms): from 2.1 min (1 face) to 8.7 min (12 faces) on 16 vCPUs (AMD EPYC), summing to 28 min.", "r²SCAN single point, 12 runs: from 14 s (36 atoms, 18 k-points, cell with vacuum) to 5.7 min (108 atoms, 42 k-points, cell with vacuum) on 16 vCPUs (AMD EPYC), summing to 19 min.", "r²SCAN single point, 6 runs: from 19 s (18 atoms, 63 k-points) to 29 s (18 atoms, 81 k-points) on 4 vCPUs (AMD EPYC), summing to 2.4 min.", "r²SCAN relaxation in a fixed cell, 2 runs (15 k-points, cell with vacuum): 34 s (36 atoms, 7 steps) and 51 s (54 atoms, 9 steps) on 16 vCPUs (AMD EPYC).", "r²SCAN single point with band energies (54 atoms, 18 k-points, bands at 38 k-points, cell with vacuum): 73 s on 16 vCPUs (AMD EPYC).", "r²SCAN single point with band energies, 2 runs (18 atoms, bands at 1 k-point): 16 s (45 k-points) and 18 s (48 k-points) on 4 vCPUs (AMD EPYC).", "HSE06 single point with band energies (18 atoms, 48 k-points, bands at 1 k-point): 16 s on 16 vCPUs (AMD EPYC).", "HSE06 single point (36 atoms, 8 k-points, cell with vacuum): 64 s on 16 vCPUs (AMD EPYC).", "Together these used 14 vCPU-hours.", "These runs were for 5 cuts of its faces together."]}}